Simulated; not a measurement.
{"formula": "CrRu3", "space_group": "P6_3/mmc", "property": "electric field gradients and quadrupole couplings", "method": {"name": "r²SCAN", "program": "dft", "known_error": "In our tests on 74 crystals, none a known magnet or with a U, 83 quadrupole couplings lay typically 10% from the measured ones, but small ones can be far off, and in four salts with nearly degenerate d orbitals Fe's Mössbauer splittings were mostly 1.6 to 3 times too large."}, "notes": ["The gradients are for atoms at rest. Vzz is the tensor's principal value of largest size. A coupling is the size of eQVzz/h, for the isotope's tabulated quadrupole moment Q (Stone, IAEA, INDC(NDS)-0833, 2021).", "The gradients are those of the magnetic state, whose order, uneven filling of the orbitals or slight distortion can give a site a gradient or an asymmetry that the structure's symmetry forbids. Where it makes a site's atoms differ, the largest is given. An NQR line leaves out the hyperfine field of that order, which would split it.", "The remaining notes are on the crystal's structure and ground state.", "r²SCAN puts the magnetic metals Cr, Fe and Co too low in energy beside many of their compounds, so one that has been made can seem unstable, most of all where that element is among its competing phases.", "r²SCAN can give a metal moments that are too large, or that the real one lacks, and can choose the wrong order."], "caution": "Some of these results are doubtful; see the notes after them.", "structure": {"cell": {"a": 5.392, "c": 4.26}, "sites": [["Cr", "2c", "1/3", "2/3", 0.25], ["Ru", "6h", 0.8322, 0.6644, 0.25]], "relaxed_in": "r²SCAN", "starting_structure": "a calculated one, made by putting other elements into a structure from the Materials Project or the Crystallography Open Database and relaxing it with the learned potential PET-OMat"}, "values": {"sites": {"Cr": {"Vzz_1e21_V_per_m2": -0.93, "asymmetry": 0.0, "Vzz_axis": "along c", "isotope": "53Cr", "quadrupole_coupling_size_MHz": 3.39, "highest_NQR_line_MHz": 1.69}, "Ru": {"Vzz_1e21_V_per_m2": 0.41, "asymmetry": 0.49, "isotope": "101Ru", "quadrupole_coupling_size_MHz": 4.61, "highest_NQR_line_MHz": 1.33}}}, "ground_state": {"method": "r²SCAN", "program": "dft", "energy_above_hull_meV_per_atom": 41, "magnetic_order": "ferrimagnetic"}, "notes_on_the_results": {"notes": ["By Löwdin's projections, Cr's d orbitals hold 4.97 electrons, and dxy + dx²−y² − (dxz + dyz)/2 − dz² is +0.01, with z along the axis of Vzz. These counts move charge from anions to cations, so they compare only between sites with like neighbours, and to about 0.03 electron. A positive imbalance makes Vzz more positive, but uneven p orbitals, which aren't counted, often outweigh it.", "At Ru, a coarser mesh of k-points may change the gradient by up to a quarter, or by 0.04 × 10²¹ V/m² where it is small."]}, "run_times": {"this_property": ["r²SCAN single point with electric field gradients, 2 runs (8 atoms, spin-polarised): 31 s (2,160 k-points) and 48 s (4,275 k-points) on 16 vCPUs (AMD EPYC).", "r²SCAN single point (8 atoms, 972 k-points, spin-polarised): 86 s on 4 vCPUs (Intel Xeon).", "Together these used 27 vCPU-minutes."]}}